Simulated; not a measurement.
{"formula": "PbCl2", "space_group": "Pnma", "property": "relaxed structure and ground state", "method": {"name": "vdW-DF-cx", "program": "VASP 6.6.1", "in_general": "The crystal is relaxed with density functional theory in VASP, a plane-wave PAW code, using vdW-DF-cx, a nonlocal van der Waals functional, with spin. DFT starts from a learned potential's guess (PET-MAD or PET-OMat) where that lies near the starting structure, and from the starting structure too where the guess goes far. A few collinear magnetic orders are tried wherever a moment survives, and the relaxation keeps the starting symmetry unless such an order lowers it. All this is at 0 K, for perfectly ordered crystals, without zero-point energy, spin–orbit coupling or a Hubbard U. VASP gives the energies, forces and stresses, and our own optimiser moves the atoms and the cell, with the stress corrected for the finite cutoff.", "caveats": ["Spin–orbit coupling, which is left out, may narrow this gap. In our tests on 186 insulators with lead, pooled over methods from PBE and r²SCAN to hybrids and G₀W₀, it took 0.3 eV off the gap in the median, and up to 1.4."]}, "structure": {"cell": {"a": 7.527, "b": 4.505, "c": 9.049}, "sites": [["Pb", "4c", 0.2376, 0.25, 0.098], ["Cl", "4c", 0.0207, 0.25, 0.8373], ["Cl", "4c", 0.1422, 0.25, 0.424]], "relaxed_in": "vdW-DF-cx", "starting_structure": "a measured one from the Crystallography Open Database", "before_relaxation": {"space_group": "Pnma", "cell": {"a": 7.608, "b": 4.525, "c": 9.03}, "sites": [["Pb", "4c", 0.2383, 0.25, 0.0956], ["Cl", "4c", 0.0232, 0.25, 0.837], ["Cl", "4c", 0.139, 0.25, 0.4258]]}}, "values": {"volume_Å3_per_atom": 25.57, "density_g_per_cm3": 6.02, "formation_energy_eV_per_atom": -1.307, "band_gap_eV": 3.76, "least_direct_gap_eV": 3.87, "magnetic_order": "none"}, "measured": ["Measured at an unlisted temperature: a = 7.608 Å, b = 4.525 Å and c = 9.030 Å (Wyckoff, Crystal Structures, volume 1, 1963; COD 9009195). The relaxed volume is 1.3% smaller. In the measured cell, the relaxed fractional coordinates put every atom within 0.03 Å of its measured place."], "notes_on_the_results": {"notes": ["Relaxed PbCl₂: space group Pnma, 12 atoms in the primitive cell, 25.57 Å³ per atom, 6.02 g/cm³", "Neighbours: Pb has 7 Cl at 2.87 to 3.05 Å [2 more Cl at 3.62 Å]. Cl1 has 3 Pb (1 at 2.87 and 2 at 3.03 Å). Cl2 has 4 Pb (2 at 2.89, 1 at 3.04 and 1 at 3.05 Å).", "Formation energy: −1.307 eV per atom, from fcc Pb (space group Fm-3m) and Cl₂ molecules.", "Magnetism: no moments survive from a start with parallel spins.", "Band gap (vdW-DF-cx): 3.76 eV, indirect, from a point near k = (0, 0.5, 0.17) to a point near k = (0.38, 0.27, 0.02). The least direct gap is 3.87 eV, at a point near k = (0.33, 0.31, 0). Spin–orbit coupling, which is left out, may narrow this gap. In our tests on 186 insulators with lead, pooled over methods from PBE and r²SCAN to hybrids and G₀W₀, it took 0.3 eV off the gap in the median, and up to 1.4. Here k is in the reciprocal axes of the conventional cell."]}, "run_times": {"this_calculation": ["VASP, vdW-DF-cx single point (12 atoms, 16 k-points, spin-polarised, light settings): 47 s on 16 vCPUs (Intel Xeon).", "The learned potential PET-OMat, finite-difference Hessian to precondition DFT's relaxation, 2 runs (12 atoms): 10 to 12 s each on 4 vCPUs (AMD EPYC).", "VASP, vdW-DF-cx relaxation, 2 runs (12 atoms): 3.1 min (16 k-points, 5 steps) and 4.2 min (60 k-points, 3 steps) on 16 vCPUs.", "VASP, vdW-DF-cx single point with band energies (12 atoms, 45 k-points, bands at 240 k-points): 3.1 min on 16 vCPUs (AMD EPYC).", "Together these used 3.0 vCPU-hours."]}}